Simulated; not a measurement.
{"material": "amorphous As₂₃Sb₆Te₇₁", "family": "chalcogenide glasses", "design": {"Ge": 0, "As": 23, "Sb": 6, "Si": 0, "Ga": 0, "chalcogens": {"Te": 100}}, "nominal_atomic_percent": {"As": 23, "Sb": 6, "Te": 71.0}, "method": "One small cell of this glass, which a learned potential quenched from the melt. r²SCAN-D3 in the DFT code relaxed the atoms without spin, in a cell whose volume the potential had set, and HSE06 was run on the result. A gap lies between a cell's highest filled and lowest empty levels at Γ. The gap without tail states leaves about four orbitals per hundred atoms out of each band. The formation energy is from the elements' crystals, with no correction. The quench is many orders of magnitude faster than any real melt's, and the glass has no hydrogen or pores, so a deposited film may be denser or lighter. This composition may crystallise or unmix when it is really melted. In tests r²SCAN-D3 lowered the potential's resting cells by 20 to 75 meV/atom, so the potential's structures are approximate. No glass with Sb and without Ge was compared with measurements. In such selenides this potential has given Sb four Se at 2.72 Å, where measured Ge–Ga–Sb–Se glasses have three at 2.58 Å, so this network may be its artefact.", "check_against_measurements": "None of these values has been checked against measurements.", "atoms_in_the_cell": {"As": 19, "Sb": 5, "Te": 58}, "shows_crystalline_order": false, "formation_energy_ev_per_atom": 0.101, "r2scan_gap_ev": 0.417, "r2scan_gap_without_tail_states_ev": 0.921, "hse06_gap_ev": 0.613, "hse06_gap_without_tail_states_ev": 1.202, "relaxation": {"converged": true, "steps": 44, "energy_change_ev": -3.532, "largest_force_left_ev_per_angstrom": 0.042}, "structure_from_the_learned_potential": {"cubic_cell_side_angstrom": 14.013, "positions_angstrom": {"As": [[5.153, 10.21, 10.107], [8.946, 7.987, 3.995], [11.268, 4.976, 4.466], [13.249, 2.981, 1.564], [8.75, 3.525, 2.652], [8.595, 6.666, 8.089], [8.455, 1.625, 13.512], [8.801, 10.318, 2.996], [1.862, 0.291, 2.485], [2.032, 8.473, 3.92], [6.988, 2.25, 1.41], [9.992, 9.986, 8.746], [10.17, 7.679, 9.726], [7.929, 6.1, 11.725], [11.397, 6.314, 1.318], [6.632, 4.648, 13.357], [10.786, 4.269, 6.835], [8.981, 2.61, 6.341], [0.042, 0.238, 12.956]], "Sb": [[0.565, 8.592, 0.304], [0.059, 8.413, 10.379], [0.074, 3.871, 9.322], [7.527, 13.867, 2.686], [3.837, 12.872, 3.709]], "Te": [[12.248, 2.348, 10.868], [4.77, 5.688, 2.741], [1.685, 10.528, 12.058], [3.94, 12.556, 10.01], [1.954, 13.646, 6.456], [1.284, 6.35, 6.905], [8.079, 9.076, 7.158], [13.845, 4.365, 4.688], [6.48, 0.777, 11.965], [11.435, 4.047, 13.982], [4.347, 9.633, 12.56], [12.768, 12.046, 12.137], [1.95, 10.736, 7.168], [11.986, 10.142, 7.032], [5.208, 13.15, 7.605], [2.992, 9.312, 1.619], [12.792, 2.445, 6.762], [7.583, 3.099, 8.637], [9.073, 13.171, 0.168], [7.54, 9.25, 13.261], [3.17, 2.573, 2.138], [10.876, 11.716, 3.79], [0.684, 5.827, 11.765], [8.668, 6.715, 1.669], [11.481, 0.555, 8.854], [2.157, 13.131, 0.136], [2.827, 2.761, 6.1], [13.509, 13.599, 5.16], [9.285, 4.031, 10.633], [13.707, 11.284, 8.897], [3.764, 5.459, 5.928], [10.206, 1.545, 3.608], [12.438, 0.522, 1.02], [1.769, 1.654, 10.011], [9.288, 12.869, 6.208], [1.44, 3.314, 0.082], [3.977, 2.613, 8.658], [5.077, 3.147, 11.816], [11.46, 7.593, 4.771], [10.276, 9.909, 13.938], [4.168, 9.373, 5.287], [10.345, 13.075, 11.144], [7.5, 11.033, 11.08], [7.801, 13.273, 8.649], [5.455, 1.042, 4.506], [4.556, 6.121, 13.976], [12.952, 10.473, 1.821], [0.534, 10.708, 4.196], [6.423, 6.748, 9.684], [5.901, 8.227, 3.294], [0.226, 6.407, 2.213], [2.549, 8.103, 8.885], [12.376, 6.788, 8.552], [7.243, 11.413, 4.903], [5.417, 12.425, 1.388], [11.574, 7.639, 12.989], [3.337, 6.0, 10.828], [7.445, 4.173, 4.878]]}}, "structure_relaxed_by_dft": {"cubic_cell_side_angstrom": 14.013, "positions_angstrom": {"As": [[5.315, 9.912, 10.285], [8.667, 7.646, 4.073], [11.347, 4.997, 4.553], [12.911, 2.848, 1.895], [8.701, 3.329, 2.287], [8.912, 6.873, 8.927], [8.595, 0.833, 13.688], [8.335, 9.944, 3.232], [1.941, 0.103, 2.552], [2.009, 8.292, 3.791], [7.069, 1.678, 1.485], [9.5, 10.312, 8.04], [10.325, 8.724, 9.779], [8.284, 5.056, 11.725], [11.538, 6.807, 1.3], [6.872, 3.673, 13.258], [10.796, 4.465, 6.933], [8.77, 3.033, 6.211], [0.44, 0.934, 13.153]], "Sb": [[0.721, 8.675, 0.186], [13.997, 8.85, 10.214], [13.974, 4.121, 9.634], [7.281, 13.596, 3.152], [3.634, 12.39, 3.77]], "Te": [[11.983, 2.7, 11.188], [4.717, 5.195, 2.417], [1.967, 10.247, 12.099], [4.145, 12.258, 10.174], [0.959, 0.018, 6.171], [1.007, 6.863, 6.661], [7.783, 8.564, 7.152], [13.97, 4.584, 4.686], [6.596, 13.852, 12.188], [11.59, 4.363, 0.199], [4.563, 9.337, 12.789], [12.91, 12.302, 11.963], [1.973, 11.549, 6.854], [11.616, 10.171, 6.322], [4.896, 12.989, 7.591], [3.009, 9.437, 1.624], [12.723, 2.722, 6.955], [7.052, 3.985, 7.954], [9.261, 12.638, 0.919], [7.997, 8.891, 13.195], [3.227, 2.535, 2.489], [10.576, 11.72, 4.291], [0.999, 5.855, 11.776], [8.817, 6.84, 1.496], [11.597, 0.783, 9.186], [2.07, 13.174, 0.147], [3.201, 3.159, 6.505], [13.584, 13.743, 3.776], [9.069, 3.333, 9.884], [0.017, 11.618, 9.349], [3.578, 5.817, 6.12], [10.591, 2.092, 3.638], [12.307, 0.586, 0.695], [1.589, 1.783, 10.056], [8.929, 0.338, 6.358], [1.361, 3.231, 0.475], [4.064, 2.714, 9.213], [4.957, 2.101, 12.348], [11.402, 7.705, 4.642], [10.439, 10.172, 13.481], [4.829, 9.303, 5.017], [10.431, 13.0, 10.995], [7.758, 10.631, 10.912], [7.424, 13.961, 8.603], [5.096, 0.651, 4.751], [5.304, 5.69, 13.777], [12.882, 10.191, 1.768], [0.437, 10.415, 4.083], [6.741, 6.647, 10.372], [6.109, 8.307, 2.748], [0.732, 6.33, 2.463], [2.348, 8.493, 8.662], [12.22, 7.327, 8.448], [7.167, 11.03, 5.331], [5.411, 12.188, 1.605], [11.732, 7.644, 12.818], [3.045, 5.93, 9.969], [7.229, 4.162, 4.353]]}}, "run_times": ["a learned potential's quench at 0.5 K/ps in LAMMPS, 4 melts to a run, 4 runs (400 atoms): 4,261 to 4,460 s each on 4 vCPUs (AMD EPYC, Intel Xeon).", "a learned potential's quench of 6 small cells in LAMMPS (82 atoms): 195 s on 4 vCPUs (AMD EPYC).", "r²SCAN-D3 relaxation, 6 runs (82 to 83 atoms): 242 to 472 s each on 16 vCPUs (AMD EPYC).", "r²SCAN-D3 single point, 6 runs (82 to 83 atoms): 11 to 26 s each on 16 vCPUs (AMD EPYC, Intel Xeon).", "HSE06 single point, 6 runs (82 to 83 atoms): 37 to 85 s each on 16 vCPUs (AMD EPYC, Intel Xeon)."]}